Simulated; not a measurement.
{"formula": "La7SbSe5", "space_group": "Cmcm", "property": "electric field gradients and quadrupole couplings", "method": {"name": "r²SCAN+rVV10", "program": "dft", "known_error": "In our tests on 74 crystals, 83 quadrupole couplings of various elements lay typically 10% from the measured ones, and within 25% four times in five, though small ones can be far off."}, "notes": ["The gradients are for atoms at rest. Vzz is the tensor's principal value of largest size. A coupling is the size of eQVzz/h, for the isotope's tabulated quadrupole moment Q (Stone, IAEA, INDC(NDS)-0833, 2021). A site's number counts its element's sites in the structure's order.", "Spin–orbit coupling is left out, which can move the gradients at and beside Sb. In our tests it moved some heavy elements' by next to nothing, and Bi's in Bi₂Se₃ by over half."], "caution": "Some of these results are doubtful; see the notes after them.", "structure": {"cell": {"a": 4.32, "b": 14.187, "c": 25.37}, "sites": [["La", "4c", 0, 0.4714, 0.25], ["La", "8f", 0, 0.0948, 0.614], ["La", "8f", 0, 0.1836, 0.1773], ["La", "8f", 0, 0.3629, 0.5363], ["Sb", "4c", 0, 0.8061, 0.25], ["Se", "4a", 0, 0, 0], ["Se", "8f", 0, 0.2743, 0.0713], ["Se", "8f", 0, 0.4533, 0.6417]], "relaxed_in": "r²SCAN+rVV10", "starting_structure": "a calculated one from the Alexandria database"}, "values": {"sites": {"La1": {"Vzz_1e21_V_per_m2": 2.98, "asymmetry": 0.88, "isotope": "139La", "quadrupole_coupling_size_MHz": 14.9, "highest_NQR_line_MHz": 2.92}, "La2": {"Vzz_1e21_V_per_m2": 6.65, "asymmetry": 0.04, "isotope": "139La", "quadrupole_coupling_size_MHz": 33.1, "highest_NQR_line_MHz": 7.1}, "La3": {"Vzz_1e21_V_per_m2": 6.58, "asymmetry": 0.22, "isotope": "139La", "quadrupole_coupling_size_MHz": 32.8, "highest_NQR_line_MHz": 6.99}, "La4": {"Vzz_1e21_V_per_m2": -2.59, "asymmetry": 0.06, "isotope": "139La", "quadrupole_coupling_size_MHz": 12.9, "highest_NQR_line_MHz": 2.76}, "Sb": {"Vzz_1e21_V_per_m2": -9.22, "asymmetry": 0.89, "Vzz_axis": "along a", "isotope": "121Sb", "quadrupole_coupling_size_MHz": 121, "highest_NQR_line_MHz": 32.6}, "Se1": {"Vzz_1e21_V_per_m2": 3.86, "asymmetry": 0.21}, "Se2": {"Vzz_1e21_V_per_m2": -0.37, "asymmetry": 0.59}, "Se3": {"Vzz_1e21_V_per_m2": -2.52, "asymmetry": 0.08}}}, "ground_state": {"method": "r²SCAN+rVV10", "program": "dft", "energy_above_hull_meV_per_atom": 41, "magnetic_order": "none"}, "notes_on_the_results": {"notes": ["By Löwdin's projections, Sb's p orbital along the axis of Vzz holds 1.28 electrons, and the two across it 1.27 each on average. These counts move charge from anions to cations, so they compare only between sites with like neighbours, and to about 0.03 electron. In our tests an imbalance of under 0.2 electron followed the gradient poorly.", "At La1, La2, La3, La4, Se1, Se2 and Se3, a coarser mesh of k-points may change the gradient by up to a quarter, or by 0.04 × 10²¹ V/m² where it is small.", "Where the asymmetry is near 1, Vzz's sign and axis say little.", "The remaining notes are on the crystal's structure and ground state.", "No moments are counted, by the atomic spheres and the net moment, but the run that gives the ground state's energy is spin-polarised, which the real crystal may not be. Its spin density's absolute value adds up to 0.08 μB per atom. Other results here may be for a state without spin."]}, "run_times": {"this_property": ["r²SCAN+rVV10 single point with electric field gradients, 2 runs (26 atoms): 54 s (80 k-points) and 72 s (160 k-points) on 16 vCPUs (Intel Xeon).", "r²SCAN+rVV10 single point, 2 runs (26 atoms, 160 k-points, spin-polarised): 7.1 to 12 min each on 16 vCPUs (Intel Xeon).", "Together these used 5.7 vCPU-hours."]}}